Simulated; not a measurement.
{"fragment": "CH2CHCHCH", "formula": "C4H5", "face": "tetragonal MoSi₂(112)", "about": "Part of a network of reactions for the thermal atomic layer deposition of MoSi2 on itself. The slab was cut from the crystal at rev-vdW-DF2's lattice (a = 3.215, c = 7.867 Å), and is 8.3 Å thick, with its lowest 57% of atoms held and Si outermost. In rev-vdW-DF2 it had the lowest surface energy of 19 endings of 9 low-index faces that aren't polar, each in its smallest cell, at chemical potentials midway between those of the film's equilibria with its two neighbouring solids. In rev-vdW-DF2's tests of this slab with Cl, CO and an adatom, a finer k-mesh than the energies' moved an energy of adsorption by up to 0.02 eV (1.8%), a wider cell (where the site was the same) by 0.03 eV (2.3%), and more held layers by 0.09 eV (7.4%), where the percentages are of those energies' mean size. Its outer atoms shift off their symmetric places, in patterns that lie within 0.02 eV a cell of one another. The film is taken to be this form of the crystal, though it may grow in another, or be amorphous.", "method": "Plane-wave PAW DFT. rev-vdW-DF2 made the structures and vibrations, from starts that learned potentials proposed, and r²SCAN+rVV10, optB88-vdW and RPBE are single points on those structures. optB88-vdW is close kin to rev-vdW-DF2, so their agreement shows little, and RPBE has no dispersion, so it binds large fragments too weakly. A star marks what is adsorbed. Each fragment is alone in its cell on a clean face, where a film that grows is crowded and rough. Energies are electronic, with no zero-point energy unless they say so. The slab is Mo24Si60, with its lowest 48 atoms held, in a cell of 1.24 nm² by 25 Å, with a dipole correction. Its k-mesh is 2×2 shifted for structures and 3×3 for energies, which are extrapolated from a Gaussian smearing of 0.2 eV. Each energy had a search for lower electronic states. rev-vdW-DF2's also tested for a magnet, and the other methods have spin only where it found one. Free molecules and solids were relaxed in rev-vdW-DF2 too, in cells and meshes of their own, and each method has one cutoff for them and the slab. Atoms count as bonded within 1.22 times the sum of their covalent radii plus 0.1 Å, and hollows of different stacking aren't told apart. Wavenumbers are with the slab held still, so by the reduced mass the stretch of a bond to one of its atoms is too low, by up to about half where that atom is much the lighter.", "search": "The learned potential PET-MAD relaxed 56 starts, which were made by docking it at random sites. It then tried 32 changes to the lowest. Another learned potential relaxed 96 more starts. DFT relaxed 5 of the proposed structures.", "known_errors": ["Against 9 binding energies of H, O and small molecules on Ru, Rh and Ir, derived from measurements, the mean absolute error was 0.33 eV (29% of the mean size) in rev-vdW-DF2, 0.49 (43%) in r²SCAN+rVV10, 0.33 (29%) in optB88-vdW and 0.29 (25%) in RPBE. In rev-vdW-DF2, all of them were too strong. RPBE's error is mostly that of NH₃ and two alkanes, which it binds too weakly or not at all. In rev-vdW-DF2, 7 differences between them of over 0.2 eV (0.61 on average) were 25% off, and 100% had the right sign. So rev-vdW-DF2 missed our pass mark (0.2 eV and 25%, with differences under 50% off and 85% right in sign). Trends between faces are barely tested. No measured case had a halogen, a precursor or a large ligand, or was on Mo or a compound.", "A random 75 early fragments were searched again, about three times as hard and from another seed. In rev-vdW-DF2 that found a state over 0.1 eV lower (3% of a mean formation energy) in 6 of them, by at most 0.8 eV. The larger ones among them had had about 50 to 65 starts on PET-MAD, where later ones have 112."], "first_starts_that_became_something_else_on_PET-MAD": {"cyclo[CH2CHCHCH]*": 1}, "formation_energy_eV": {"reaction": "4 CH4(g) → CH2CHCHCH* + 5.5 H2(g)", "rev-vdW-DF2": 3.28, "r²SCAN+rVV10": 3.68, "optB88-vdW": 3.24, "RPBE": 4.52, "range": "1.28 eV, 35% of their mean size (0.44 eV without RPBE)", "signs": "agree"}, "in_rev-vdW-DF2": {"bonded": "C to 1 Mo and 1 Si; C to 1 Si", "bonds_to_the_slab_Å": {"C1–Si(s)": [1.82], "C1–Mo(s)": [2.46], "C7–Si(s)": [1.97]}, "own_bonds_Å": {"C1–H2": 1.1, "C1–C3": 1.47, "C3–H4": 1.1, "C3–C5": 1.36, "C5–H6": 1.09, "C5–C7": 1.48, "C7–H8": 1.1, "C7–H9": 1.1}, "bader_charge_e": -1.49, "bader_charges_e": {"C1": -0.97, "H2": 0.04, "C3": -0.04, "H4": 0.02, "C5": -0.05, "H6": 0.02, "C7": -0.56, "H8": 0.02, "H9": 0.02}, "work_function_eV": {"clean": 4.58, "with_it": 4.43}, "d_band_centre_of_the_bonded_atoms_when_clean_eV": -0.28, "largest_move_of_a_slab_atom_Å": 0.52, "poses_and_their_eV_above_it_on_the_structures_mesh": [["C to 1 Mo and 1 Si; C to 1 Si", 0.0], ["C to 2 Si; C to 1 Si", 0.24], ["C to 1 Si (×3)", 0.27], ["C to 1 Mo and 1 Si; C to 1 Si (×3)", 0.64]], "structure_Å": "C1 0.00 0.00 1.15; H2 0.86 -0.55 1.56; C3 -0.40 1.20 1.89; H4 -1.47 1.38 2.04; C5 0.47 2.14 2.36; H6 0.06 3.02 2.86; C7 1.93 2.11 2.10; H8 2.47 2.91 2.62; H9 2.41 1.15 2.32; Mo(s) 0.72 0.51 -1.14; Si(s) -1.13 -0.92 0.06; Si(s) 2.19 2.32 0.16"}, "run_times": ["a search for a fragment's poses with the learned potential PET-MAD (93 atoms): 288 s on 16 vCPUs (AMD EPYC).", "relaxations with a learned potential, and not DFT (93 atoms): 17 s on one shared H100.", "rev-vdW-DF2 relaxation of a slab, 6 runs (84 to 93 atoms): 23 to 108 s each on 16 vCPUs (AMD EPYC, Intel Xeon).", "rev-vdW-DF2 single point on a slab, with a search for lower electronic states, 3 runs (84 to 93 atoms): 16 to 293 s each on 16 vCPUs (AMD EPYC).", "r²SCAN+rVV10 single point on a slab, with a search for lower electronic states, 2 runs (84 to 93 atoms): 92 to 410 s each on 16 vCPUs (AMD EPYC, Intel Xeon).", "optB88-vdW single point on a slab, with a search for lower electronic states, 2 runs (84 to 93 atoms): 29 to 31 s each on 16 vCPUs (AMD EPYC).", "RPBE single point on a slab, with a search for lower electronic states, 2 runs (84 to 93 atoms): 35 to 41 s each on 16 vCPUs (AMD EPYC).", "rev-vdW-DF2 force constants of an adsorbate by finite differences in the DFT code, 2 runs (93 atoms): 362 to 555 s each on 16 vCPUs (AMD EPYC, Intel Xeon)."]}